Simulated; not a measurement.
{"formula": "AgSc(SO4)2", "space_group": "C2/m", "property": "dielectric response", "method": {"name": "r²SCAN perturbation theory, at 0 K", "program": "dft", "known_error": "In our tests against measurements, in r²SCAN, electronic permittivities under 5, in transition metals' compounds, were typically 10% off (4 crystals), and static ones under 20 were 4% off (85, mostly measured at room temperature)."}, "notes": ["The indices and the reflectance, at normal incidence, hold well below the gap and above the vibrations, and the polarisability is by Clausius and Mossotti's relation. A single permittivity is a mean over directions, and the single index and the reflectance follow from the mean electronic permittivity. The principal indices are listed lowest first, and the birefringence is their spread.", "Tensors have x along a and y in the plane of a and b, and a Born tensor is that of the atom at its site's listed position, with a row for each direction of the field. An element's sites are numbered in the structure's order.", "The listed frequencies are harmonic, at Γ and transverse, with each degenerate set given once. Stability away from Γ wasn't calculated.", "The remaining notes are on the crystal's structure and ground state.", "r²SCAN puts Cu's and Ag's filled d levels too high, so such a compound's gap is typically 0.8 to 1.5 eV too narrow, and can close."], "structure": {"cell": {"a": 8.398, "b": 5.345, "c": 7.347, "beta": 92.75}, "sites": [["Ag", "2a", 0, 0, 0], ["Sc", "2c", 0, 0, 0.5], ["S", "4i", 0.3458, 0, 0.2738], ["O", "4i", 0.2309, 0, 0.4206], ["O", "4i", 0.2692, 0, 0.0933], ["O", "8j", 0.0507, 0.2745, 0.7004]], "relaxed_in": "r²SCAN", "starting_structure": "a calculated one from the Alexandria database"}, "values": {"static_permittivity": 9.83, "electronic_permittivity": 2.87, "ionic_permittivity": 6.96, "refractive_index": 1.69, "principal_refractive_indices": [1.674, 1.696, 1.711], "birefringence": 0.037, "reflectance_below_the_gap": 0.066, "electronic_polarisability_Å3_per_formula_unit": 15.1, "static_permittivity_tensor": [[7.43, 0, -0.13], [0, 15.0, 0], [-0.13, 0, 7.04]], "electronic_permittivity_tensor": [[2.92, 0, 0.02], [0, 2.87, 0], [0.02, 0, 2.81]], "born_charges_e": [{"site": "Ag", "mean": 1.38, "tensor": [[1.5, 0, -0.09], [0, 1.14, 0], [0.21, 0, 1.51]]}, {"site": "Sc", "mean": 4.2, "tensor": [[4.43, 0, 0.67], [0, 4.41, 0], [-0.71, 0, 3.78]]}, {"site": "S", "mean": 4.18, "tensor": [[4.27, 0, -0.19], [0, 4.57, 0], [0.19, 0, 3.69]]}, {"site": "O1", "mean": -1.83, "tensor": [[-2.85, 0, 1.13], [0, -1.01, 0], [1.06, 0, -1.61]]}, {"site": "O2", "mean": -1.38, "tensor": [[-1.36, 0, -0.5], [0, -0.94, 0], [-0.58, 0, -1.85]]}, {"site": "O3", "mean": -1.88, "tensor": [[-1.51, -1.02, -0.36], [-0.95, -2.69, -0.6], [-0.21, -0.45, -1.44]]}], "infrared_active_frequencies_cm-1": [29, 80, 93, 94, 167, 188, 271, 272, 369, 439, 450, 576, 605, 657, 1011, 1016, 1052, 1202], "permittivity_that_each_adds": [2.34, 0.72, 0.06, 0.21, 0.14, 0.01, 1.03, 1.15, 0.41, 0.04, 0.06, 0.05, 0.0, 0.04, 0.08, 0.29, 0.21, 0.11], "other_optical_frequencies_cm-1": [85, 119, 158, 178, 219, 291, 435, 461, 589, 597, 658, 1014, 1025, 1070, 1265], "highest_polar_longitudinal_frequency_cm-1": 1281}, "ground_state": {"method": "r²SCAN", "program": "dft", "energy_above_hull_meV_per_atom": 15, "magnetic_order": "none"}, "notes_on_the_results": {"notes": ["Of the 6.96 that the ions add to the mean permittivity, 2.34 comes from the vibration at 29 cm⁻¹ (kinetic energy 68% Ag and 19% O), 1.15 from that at 272 cm⁻¹ (65% Sc and 34% O) and 1.03 from that at 271 cm⁻¹ (69% Sc and 26% O). The polar vibrations' mean frequency, weighted by what each adds and taken over inverse squares, is 49 cm⁻¹.", "The lowest optical vibration's kinetic energy is 68% Ag and 19% O, and the highest one's 56% O and 44% S.", "The structure's symmetry forbids piezoelectricity."]}, "run_times": {"this_property": ["r²SCAN DFPT Γ-point phonons, permittivity and Born charges with their ground state (12 atoms, 63 k-points, further k-points of its own for the field's response): 23 s on 16 vCPUs (AMD EPYC)."]}}